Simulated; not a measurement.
{"formula": "Zn2InCr3S8", "space_group": "R-3m", "property": "lattice thermal conductivity", "of": {"temperature_K": 600}, "method": {"name": "the phonons' Boltzmann equation with three-phonon, four-phonon and isotope scattering but none by spins, and wave-like tunnelling between branches, on forces from r²SCAN", "program": "The DFT code, phono3py 4.13 and FourPhonon 1.3, with our own scripts for the force constants", "known_error": "In our test of r²SCAN near 300 K on 44 crystals that are bonded in three dimensions, it lay typically 13% above single crystals' measured values and 50% above polycrystals', and one in ten was off by a factor of 2. None of those was a metal or a magnet, or held hydrogen."}, "notes": ["The crystal is taken as perfectly ordered, and any mixing of its elements on one kind of site, as in a solid solution, would usually lower the conductivity, and greatly if their masses differ widely.", "The conductivity is a mean over directions, for the perfect lattice as it is at 0 K, whether or not that survives to this temperature.", "The force constants were fitted to the forces in 46 randomly displaced supercells, with Born charges found by perturbation theory with PBEsol+U, on the crystal as relaxed in that, with a U of 2.8 eV on Cr.", "The forces are those of the antiferromagnetic state that was calculated, at 0 K. Heat that the spins carry is left out, and so is their scattering of phonons. That scattering would lower the lattice's part, above all where the spins are disordered. In our test at 300 K, MnF₂, MnO and MnTe, and NiO and Fe₂O₃ with a U, came out at 0.7 to 1.4 times their measured conductivities, but Cr₂O₃ at 3.4 times.", "The strongest bonds set the cubic forces' share, which says little of a loosely held atom.", "The carriers' medians are weighted by the heat that each mode carries, and that of the free path needn't be the product of the other two. These medians follow whichever modes still carry the heat, so more scattering can raise them.", "Branches are counted from the lowest at each wavevector.", "The phonons' mesh has 729 wavevectors, and a listed mode's share of the heat is that of all its equivalent wavevectors together. The modes nearest Γ also stand for the longer waves that the mesh misses, so their shares, and those of the lowest frequencies, depend on the mesh.", "Tunnelling between branches is in the conductivity, and is left out of the shares of the heat and of the medians.", "An element's sites are numbered in the order in which the structure lists them.", "The heat capacity and the diffusivity too are the vibrations' alone.", "Wavevectors q are in the reciprocal axes of the conventional cell.", "The remaining notes are on the crystal's structure and ground state.", "r²SCAN can choose the wrong magnetic order, or give one to a crystal that really has none."], "caution": "The crystal's structure or ground state is in some doubt; see the notes after the results.", "structure": {"cell": {"a": 7.165, "c": 17.744}, "sites": [["Zn", "6c", 0, 0, 0.3758], ["In", "3a", 0, 0, 0], ["Cr", "9d", 0.5, 0, 0.5], ["S", "6c", 0, 0, 0.2409], ["S", "18h", 0.1593, 0.8407, 0.0922]], "relaxed_in": "r²SCAN", "starting_structure": "a calculated one, made by putting other elements into a structure from the Materials Project or the Crystallography Open Database and relaxing it with the learned potential PET-OMat"}, "values": {"conductivity_W_per_m_K": 5.3, "conductivity_by_axis_W_per_m_K": {"a": 5.5, "b": 5.5, "c": 4.9}, "isotopically_pure_conductivity_W_per_m_K": 5.3, "conductivity_in_100_nm_grains_W_per_m_K": 3.0, "conductivity_by_axis_within_one_100_nm_grain_W_per_m_K": {"a": 3.1, "b": 3.1, "c": 2.6}, "frequency_below_which_heat_is_carried_in_100_nm_grains_cm-1": {"50%": 66, "90%": 192}, "percent_of_heat_by_the_lowest_three_branches_in_100_nm_grains": 66, "lattice_thermal_diffusivity_mm2_per_s": 2.5, "isochoric_heat_capacity_MJ_per_m3_K": 2.14, "heat_carriers": {"median_free_path_nm": 83, "median_speed_km_per_s": 3.1, "median_lifetime_ps": 24, "percent_of_heat_capacity_that_carries_half_the_heat": 0.36}, "frequency_below_which_heat_is_carried_cm-1": {"50%": 45, "90%": 149}, "percent_of_heat_by_frequency_cm-1": {"0 to 20": 15, "20 to 40": 32, "40 to 60": 21, "60 to 80": 11, "80 to 100": 5, "100 to 120": 4, "120 to 140": 2, "140 to 160": 3, "160 to 180": 2, "180 to 200": 1, "over 200": 5}, "percent_of_heat_by_branch": {"1": 24, "2": 34, "3": 23, "4": 2, "5": 1, "6": 2, "7 to 42": 14}, "modes_that_carry_the_most_heat": [{"branch": 3, "at": "q = (1/9, 0, 0)", "equivalent_wavevectors": 6, "frequency_cm-1": 36, "speed_km_per_s": 5.9, "lifetime_ps": 50, "percent_of_heat": 7.6}, {"branch": 2, "at": "q = (1/9, 0, 0)", "equivalent_wavevectors": 6, "frequency_cm-1": 20, "speed_km_per_s": 3.3, "lifetime_ps": 140, "percent_of_heat": 6.7}, {"branch": 1, "at": "q = (1/9, 0, 0)", "equivalent_wavevectors": 6, "frequency_cm-1": 18, "speed_km_per_s": 3.1, "lifetime_ps": 110, "percent_of_heat": 4.5}, {"branch": 1, "at": "q = (0, 1/9, 1/3)", "equivalent_wavevectors": 6, "frequency_cm-1": 29, "speed_km_per_s": 3.3, "lifetime_ps": 74, "percent_of_heat": 3.4}, {"branch": 2, "at": "q = (1/9, 0, 1/3)", "equivalent_wavevectors": 6, "frequency_cm-1": 30, "speed_km_per_s": 3.4, "lifetime_ps": 71, "percent_of_heat": 3.4}, {"branch": 2, "at": "q = (0, 1/9, 1/3)", "equivalent_wavevectors": 6, "frequency_cm-1": 30, "speed_km_per_s": 3.3, "lifetime_ps": 70, "percent_of_heat": 3.1}, {"branch": 3, "at": "q = (1/9, 0, 1/3)", "equivalent_wavevectors": 6, "frequency_cm-1": 52, "speed_km_per_s": 5.7, "lifetime_ps": 21, "percent_of_heat": 2.8}, {"branch": 3, "at": "q = (0, 0, 1/3)", "equivalent_wavevectors": 2, "frequency_cm-1": 39, "speed_km_per_s": 6.2, "lifetime_ps": 40, "percent_of_heat": 2.7}], "heat_capacity_weighted_anharmonic_linewidth_percent_of_frequency": 2.2, "cubic_forces_at_classical_thermal_displacements_percent_of_harmonic": 24, "four_phonon_percent_of_heat_carrying_phonons_scattering": 10, "tunnelling_percent_of_conductivity": 6}, "ground_state": {"method": "r²SCAN", "program": "dft", "energy_above_hull_meV_per_atom": 22, "magnetic_order": "antiferromagnetic"}, "notes_on_the_results": {"notes": ["The conductivity would be 11% higher without four-phonon scattering, and unchanged in the relaxation-time approximation.", "Our own correction for the longest sound waves, which phono3py's mesh samples poorly, gives 16% of the conductivity.", "The grains' walls are taken to scatter every phonon. The conductivity in grains includes 0.31 W/(m K) of tunnelling, which was calculated again with the walls' scattering added to the modes' widths. The values by axis within one grain include tunnelling.", "Tunnelling isn't calculated again for the mean values without four-phonon scattering and with one isotope of each element, but is held at 0.31 W/(m K).", "By the fitted force constants, the lowest optical mode at Γ is 88 cm⁻¹, moving the atoms mostly perpendicular to c, with 61% of its kinetic energy on In, 21% on S (12% on S2) and 19% on Cr; and the lowest mode of the waves that double the cell, at q = (1/2, 0, 1/2), is 60 cm⁻¹, moving the atoms mostly perpendicular to c, with 60% of its kinetic energy on In, 22% on S (20% on S2) and 11% on Zn. A mode can be low because its atoms are heavy, so these shares needn't show which atom is held most loosely.", "A separate calculation of its harmonic spectrum, by frozen waves, found no imaginary mode at its own wavevectors.", "The remaining notes are on the crystal's structure and ground state.", "Without a U, the gap in r²SCAN of a compound with moments on an open d shell can be several times too narrow."]}, "run_times": {"this_property": ["Drawing of randomly displaced supercells: 1 s on 4 vCPUs (AMD EPYC).", "r²SCAN single point, 50 runs (spin-polarised): from 30 s (84 atoms, 6 k-points) to 2.8 min (140 atoms, 2×2×2 k-mesh) on 16 vCPUs, summing to 56 min.", "PBEsol+U single point (28 atoms, 25 k-points, spin-polarised): 16 s on 4 vCPUs (AMD EPYC).", "PBEsol+U single point (28 atoms, 108 k-points, spin-polarised): 12 s on 16 vCPUs (AMD EPYC).", "PBEsol+U relaxation (28 atoms, 25 k-points, spin-polarised, 5 steps): 12 s on 16 vCPUs (AMD EPYC).", "PBEsol+U single point with band energies, 2 runs (28 atoms, 108 k-points, spin-polarised): 25 s (bands at 27 k-points) and 26 s (bands at 35 k-points) on 16 vCPUs (AMD EPYC).", "PBEsol+U DFPT permittivity and Born charges with their ground state (28 atoms, 32 k-points, further k-points of its own for the field's response, spin-polarised): 2.1 min on 16 vCPUs (AMD EPYC).", "phono3py and FourPhonon, phonon Boltzmann transport with three-phonon scattering and randomly sampled four-phonon processes, after a fit of force constants to given forces (14 atoms, 729 three-phonon q-points): 6.3 min on 16 vCPUs (AMD EPYC).", "Together these used 18 vCPU-hours."]}}